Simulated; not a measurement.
{"formula": "Rb2CeY2S6", "space_group": "C2/m", "property": "spin–orbit splittings at the band edges", "method": {"name": "r²SCAN with spin–orbit coupling", "program": "dft", "known_error": "In our tests on 11 semiconductors with no atom heavier than tellurium, r²SCAN's split-off energies were typically 5% under the measured ones (in Carrier and Wei, arXiv:cond-mat/0403409), while its gaps are usually too narrow, and its spin splittings have had only one test against measurement (Sakano et al., arXiv:1205.3005)."}, "notes": ["The bands, and so the gap, were made self-consistent with spin–orbit coupling, with no atom moved.", "The crystal has an inversion, which with time reversal keeps every level twofold, so no band's spins are split.", "The remaining notes are on the crystal's structure and ground state.", "r²SCAN leaves the 4f electron of trivalent Ce at the Fermi level, which can make an insulator a metal. A partly filled 4f shell has several states in r²SCAN, and a calculation can end in one that is up to 0.1 eV per atom above the lowest.", "The gap in r²SCAN+rVV10 is typically 20 to 30% too narrow, by our tests."], "caution": "The crystal's structure or ground state is in some doubt; see the notes after the results.", "values": {"r²SCAN_gap_without_the_coupling_eV": 1.5, "r²SCAN_gap_with_the_coupling_eV": 1.41, "valence_top_at": "Γ", "conduction_bottom_at": "Γ", "valence_spin_splitting_meV": 0, "valence_spin_splitting_coefficient_α_eV_Å": 0, "conduction_spin_splitting_meV": 0, "conduction_spin_splitting_coefficient_α_eV_Å": 0}, "structure": {"cell": {"a": 6.962, "b": 12.065, "c": 8.08, "beta": 106.86}, "sites": [["Rb", "4g", 0, 0.1679, 0], ["Ce", "2c", 0, 0, 0.5], ["Y", "4h", 0, 0.3338, 0.5], ["S", "4i", 0.2665, 0, 0.3107], ["S", "8j", 0.2286, 0.1664, 0.6891]], "relaxed_in": "r²SCAN+rVV10", "starting_structure": "a calculated one from the Alexandria database"}, "ground_state": {"method": "r²SCAN+rVV10", "program": "dft", "energy_above_hull_meV_per_atom": 29, "magnetic_order": "none"}, "notes_on_the_results": {"notes": ["Without the coupling, neither edge is a threefold level that lies clear of the other bands, so no split-off energy is given.", "The remaining notes are on the crystal's structure and ground state.", "Its Ce comes out tetravalent, with no moment, which is doubtful in a compound without N, O, F or Cl: in our tests Ce was trivalent in all 30 such compounds that had a gap and a measured structure, though most of their formulas ask for that. So the real crystal, if it exists, may have moments on Ce, and then a narrower gap or none, whatever the method's usual error."]}, "run_times": {"this_property": ["r²SCAN single point, 2 runs (11 atoms): 11 s (30 k-points) and 19 s (108 k-points) on 4 vCPUs (Intel Xeon).", "r²SCAN single point with band energies (11 atoms, 30 k-points, bands at 77 k-points): 12 s on 16 vCPUs (Intel Xeon).", "r²SCAN single point with band energies (11 atoms, 30 k-points, bands at 50 k-points): 17 s on 4 vCPUs (Intel Xeon).", "r²SCAN+SOC single point with band energies (11 atoms, 30 k-points, with a search for the band edges over many further k-points): 14 s on 16 vCPUs (AMD EPYC).", "Together these used 10 vCPU-minutes."]}}